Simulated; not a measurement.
{"formula": "TiCoNiIn", "space_group": "F-43m", "property": "plasma frequency and Fermi velocity", "method": {"name": "r²SCAN", "program": "The DFT code and BoltzTraP2 26.3.1", "known_error": "In our tests on 28 metals, its plasma frequencies missed the measured ones by 13% in the median and were mostly too high, most of all in the magnets Fe and FeSn, at 1.7 and 2.6 times the measured."}, "notes": ["BoltzTraP2 interpolated the bands from 120 irreducible k-points. The sums over the Fermi surface are at 300 K, without spin–orbit coupling. The plasma frequency is Drude's, unscreened. All electrons are taken to have one mean free path λ, which isn't calculated. Correlations that make electrons heavier are left out.", "These are the figures of the magnetic order that is given, and can change much with that order.", "The remaining notes are on the crystal's structure and ground state.", "r²SCAN puts the magnetic metals Cr, Fe and Co too low in energy beside many of their compounds, so one that has been made can seem unstable, most of all where that element is among its competing phases.", "r²SCAN can give a metal moments that are too large, or that the real one lacks, and can choose the wrong order."], "values": {"plasma_frequency_eV": 3.0, "rms_fermi_velocity_1e5_m_per_s": 4.39, "resistivity_times_mean_free_path_1e-16_ohm_m2": 25.7, "spin_polarisation_of_current_percent": 98}, "structure": {"cell": {"a": 6.091}, "sites": [["Ti", "4a", 0, 0, 0], ["Co", "4c", 0.25, 0.25, 0.25], ["Ni", "4d", 0.75, 0.75, 0.75], ["In", "4b", 0.5, 0.5, 0.5]], "relaxed_in": "r²SCAN", "starting_structure": "a calculated one from the Open Quantum Materials Database"}, "ground_state": {"method": "r²SCAN", "program": "dft", "energy_above_hull_meV_per_atom": 10, "magnetic_order": "ferromagnetic"}, "notes_on_the_results": {"notes": ["The mean plasma frequency is 2.98 eV for the majority spin and 0.32 eV for the minority spin, which add in squares. In these sums the two spins have 0.21 and 0.04 states per eV and atom, with root-mean-square velocities of 4.74 and 1.22 × 10⁵ m/s. With one relaxation time, the current's spin polarisation is 98%, in favour of the majority spin."]}, "run_times": {"this_property": ["r²SCAN single point with band energies, 3 runs (4 atoms, 16×16×16 k-mesh, spin-polarised): from 23 s (bands at 56 k-points) to 43 s (bands at 320 k-points) on 4 vCPUs (AMD EPYC), summing to 93 s.", "BoltzTraP2, band interpolation and Boltzmann transport, 2 runs (4 atoms, 9 bands): 10 s (56 irreducible k-points) and 12 s (120 irreducible k-points) on 4 vCPUs (AMD EPYC).", "Together these used 7.7 vCPU-minutes."]}}